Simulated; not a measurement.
{"formula": "La4C5Cl2", "space_group": "C2/m", "property": "relaxed structure and formation energy", "method": {"name": "r²SCAN", "program": "dft", "known_error": "On alloys and other crystals with few anions or none in our tests, it missed measured formation enthalpies by 0.05 eV per atom and volumes by 1.5% on average. Its competing phases and elements may have used any of our builds. Put on one zero, their energies agreed within 0.13 meV per atom in nine of ten, but about one magnetic run in fifty ended in another state."}, "notes": ["A learned potential took the relaxation's first steps, and DFT finished it. No distortion of lower symmetry was looked for, except any that an order of spins or orbitals brings, so the crystal may be unstable against one.", "The hull is built from a list of measured and predicted phases of these elements, in the same method. Most of those were relaxed by a learned potential and then loosely by DFT, which in a few left the potential's cell as it was.", "The states at the Fermi level are averaged over about 0.1 eV.", "A label such as La1 counts that element's sites, in the structure's order.", "The formation energy is relative to double hcp La, graphite and Cl₂ molecules.", "Our list of phases has no other structure of this formula, so none was compared."], "structure": {"cell": {"a": 22.641, "b": 3.959, "c": 10.251, "beta": 95.46}, "sites": [["La", "4i", 0.0463, 0, 0.1482], ["La", "4i", 0.1754, 0, 0.5248], ["La", "4i", 0.2752, 0, 0.8333], ["La", "4i", 0.3824, 0, 0.1459], ["C", "4i", 0.1446, 0, 0.0457], ["C", "4i", 0.1899, 0, 0.976], ["C", "4i", 0.2514, 0, 0.3691], ["C", "4i", 0.2964, 0, 0.2958], ["C", "4i", 0.476, 0, 0.0335], ["Cl", "4i", 0.0574, 0, 0.6656], ["Cl", "4i", 0.3957, 0, 0.6531]], "relaxed_in": "r²SCAN", "before_relaxation": {"source": "a calculated one from the Materials Project", "space_group": "C2/m", "cell": {"a": 22.68, "b": 3.921, "c": 10.266, "beta": 95.35}, "sites": [["La", "4i", 0.0463, 0, 0.1506], ["La", "4i", 0.1746, 0, 0.5235], ["La", "4i", 0.2748, 0, 0.8337], ["La", "4i", 0.3825, 0, 0.1466], ["C", "4i", 0.1443, 0, 0.0474], ["C", "4i", 0.1897, 0, 0.9762], ["C", "4i", 0.2508, 0, 0.367], ["C", "4i", 0.2969, 0, 0.2967], ["C", "4i", 0.4764, 0, 0.0346], ["Cl", "4i", 0.0573, 0, 0.664], ["Cl", "4i", 0.3973, 0, 0.65]]}}, "values": {"formation_energy_eV_per_atom": -1.039, "energy_above_hull_meV_per_atom": 13, "cohesive_energy_eV_per_atom": 6.17, "band_gap_eV": 0.0, "states_at_fermi_level_per_eV_per_atom": 0.36, "unenhanced_sommerfeld_coefficient_mJ_per_K2_per_mol_of_atoms": 0.86, "density_g_per_cm3": 4.99, "volume_Å3_per_atom": 20.79, "magnetic_order": "none", "dimensions_of_bonding": 3, "is_polar": false, "nearest_neighbours_Å": {"C–C": 1.3, "La–C": 2.46, "La–Cl": 3.0}, "neighbours": {"La1 and La2": "5 C at 2.46 to 2.74 Å and 3 Cl at 3.05 to 3.16 Å", "La3": "9 C at 2.53 to 2.89 Å and 1 Cl at 3.44 Å", "La4": "6 C at 2.51 to 2.81 Å and 2 Cl at 3.00 Å", "C1, C2, C3, C4 and C5": "1 C at 1.30 to 1.34 Å and 5 La at 2.46 to 2.89 Å", "Cl1": "4 La (2 at 3.00 and 2 at 3.16 Å)", "Cl2": "5 La (4 at 3.05 and 1 at 3.44 Å)"}, "shortest_distances_of_other_pairs_Å": {"La–La": 3.52}, "lowest_mixture_of_other_formulas": [{"formula": "La2C2Cl", "space_group": "C2/c", "share_of_atoms": 0.909, "formation_energy_eV_per_atom": -1.157, "structure_is_from": "the Materials Project"}, {"formula": "C", "share_of_atoms": 0.091}], "energy_above_that_mixture_meV_per_atom": 13}, "notes_on_the_results": {"notes": ["Through their 5 C and 3 Cl, La1 and La2 each share faces with 3 La, edges with 9 La, and corners with 3 La. Through its 9 C and 1 Cl, La3 shares faces with 4 La, and edges with 12 La. Through its 6 C and 2 Cl, La4 shares faces with 3 La, and edges with 10 La.", "The relaxed crystal is itself among the listed phases, one from the Materials Project, and the Materials Project or the COD lists a sample in its space group.", "No lower state came from starting with parallel or opposed spins."]}, "run_times": {"relaxation_and_ground_state": ["The learned potential PET-MAD, first guess at the structure, which DFT may not use (22 atoms): 15 s on 4 vCPUs (AMD EPYC).", "r²SCAN single point (22 atoms, 24 k-points, spin-polarised): 40 s on 4 vCPUs (AMD EPYC).", "r²SCAN single point, 13 runs: from 9 s (22 atoms, 80 k-points, light settings) to 33 s (22 atoms, 80 k-points, spin-polarised, light settings) on 16 vCPUs (AMD EPYC), summing to 4.7 min.", "r²SCAN relaxation (22 atoms, 120 k-points, 6 steps): 34 s on 16 vCPUs (AMD EPYC).", "r²SCAN single point with band energies (22 atoms, 120 k-points, bands at 177 k-points): 59 s on 16 vCPUs (AMD EPYC).", "Together these used 1.7 vCPU-hours."]}}